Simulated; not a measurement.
{"formula": "Tl3AcBi2Te6", "space_group": "C2/m", "property": "orbital make-up of the electronic states", "method": {"name": "r²SCAN+rVV10, with Löwdin's projections of the states", "program": "our DFT code", "known_error": "In our tests on 61 crystals, our DFT code and VASP agreed within 0.05 eV on a centre and 1 point on a share nine times in ten, but another choice of orbitals often changes a share by 10 to 60% of itself, and typically moves a centre by 0.1 eV, or by 0.3 for an early metal's d and 0.7 for a metal's p."}, "notes": ["Our DFT code projects the states on free atoms' orbitals, made orthogonal by Löwdin's method, and our own script averages over energy, so counts and shares are approximate.", "A shell's centre is the mean energy of the middle 80% of its filled states, over all its element's atoms, and its marks are the means around their 10% and 90% points. Its count includes its share of the bonds, so a formally empty shell has one too.", "The shares of the highest filled and the lowest empty state are means over any states that are degenerate with them. Those within 0.3 eV can differ, since a flatter band nearby can outweigh that state.", "The rest of the states lies in shells that aren't named, such as most elements' outer s, or in no orbital, as between the atoms. Most metals' empty p shells aren't projected on, so their neighbours' counts and shares take in part of that weight.", "The d shell of Ac is wide enough to take in part of the neighbours' states, so its weight in the filled states can be too high.", "The f shell of Ac is empty in the free atom, so its count is mixed in from other states, and its weight in the filled states depends much on the projection.", "These states are calculated without spin–orbit coupling, which would split Bi 6p, Te 5p and Tl 6p, and could mix or swap the make-up of the band edges.", "The remaining notes are on the crystal's structure and ground state.", "The ground state's two gaps alone don't show whether spin–orbit coupling has inverted the bands.", "Without spin–orbit coupling, the gap in r²SCAN+rVV10 of a compound of Pb, Bi or Po can be far wider than the real one, as it is in PbTe and Bi₂Te₃.", "With spin–orbit coupling a gap in r²SCAN+rVV10 is usually too narrow, unless the bands are inverted, so it needn't be nearer the real one than the gap without."], "values": {"filled_shells": {"Tl 6s": {"electrons_per_atom": 1.9, "centre_eV": -4.8, "lower_mark_eV": -5.9, "upper_mark_eV": -0.8}, "Tl 6p": {"electrons_per_atom": 1.1, "centre_eV": null, "lower_mark_eV": null, "upper_mark_eV": -1.2}, "Bi 6s": {"electrons_per_atom": 2.0, "centre_eV": -10.76, "lower_mark_eV": -12.5, "upper_mark_eV": -4.6}, "Bi 6p": {"electrons_per_atom": 2.5, "centre_eV": null, "lower_mark_eV": null, "upper_mark_eV": -2.0}, "Ac 6d": {"electrons_per_atom": 1.9, "centre_eV": null, "lower_mark_eV": null, "upper_mark_eV": -0.8}, "Ac 5f": {"electrons_per_atom": 0.4, "centre_eV": -3.25, "lower_mark_eV": -10.5, "upper_mark_eV": -0.7}, "Te 5s": {"electrons_per_atom": 1.8, "centre_eV": -10.51, "lower_mark_eV": -11.9, "upper_mark_eV": -8.2}, "Te 5p": {"electrons_per_atom": 4.4, "centre_eV": -1.98, "lower_mark_eV": -4.5, "upper_mark_eV": -0.7}}, "shares_within_0.3_eV_of_the_valence_band_top_percent": {"Te 5p": 62, "Tl 6s": 21, "Bi 6p": 5, "Ac 6d": 4, "Tl 6p": 3, "Te 5s": 2, "Ac 5f": 1, "Bi 6s": 1, "the rest": 2}, "shares_within_0.3_eV_of_the_conduction_band_bottom_percent": {"Bi 6p": 36, "Tl 6p": 36, "Te 5s": 11, "Te 5p": 10, "Ac 5f": 2, "Ac 6d": 1, "Tl 6s": 1, "the rest": 3}, "shares_of_the_highest_filled_state_percent": {"Te 5p": 63, "Tl 6s": 17, "Bi 6p": 11, "Te 5s": 4, "Tl 6p": 2, "Ac 5f": 2, "the rest": 1}, "shares_of_the_lowest_empty_state_percent": {"Tl 6p": 44, "Bi 6p": 32, "Te 5s": 14, "Te 5p": 4, "Ac 5f": 2, "the rest": 3}}, "structure": {"cell": {"a": 8, "b": 13.797, "c": 8.353, "beta": 108.52}, "sites": [["Tl", "2a", 0, 0, 0], ["Tl", "4g", 0, 0.3389, 0], ["Bi", "4h", 0, 0.1669, 0.5], ["Ac", "2d", 0, 0.5, 0.5], ["Te", "4i", 0.2259, 0, 0.7237], ["Te", "8j", 0.2513, 0.3262, 0.7299]], "relaxed_in": "r²SCAN+rVV10", "starting_structure": "a calculated one from the Alexandria database"}, "ground_state": {"method": "r²SCAN+rVV10", "program": "our DFT code", "energy_above_hull_meV_per_atom": 24, "magnetic_order": "none"}, "notes_on_the_results": {"notes": ["Part of Tl 6p lies far down, among the s bands, which pull its lower mark down to −10.9 eV, and can pull its centre too, which comes out at −3.66 eV, so neither is given as a value.", "Part of Bi 6p lies far down, among the s bands, which pull its lower mark down to −8.5 eV, and can pull its centre too, which comes out at −3.46 eV, so neither is given as a value.", "Part of Ac 6d lies far down, among the s bands, which pull its lower mark down to −10.8 eV, and can pull its centre too, which comes out at −3.20 eV, so neither is given as a value.", "Energies are from the valence-band top, and states are counted down to −12 eV, or −17 for Tl 6s, Tl 6p, Bi 6s, Bi 6p, Ac 6d, Te 5s and Te 5p. A shell may have gaps between its marks, so its centre is a mean and needn't be a level. Weight in a distant band can pull a mark far out, and the centre too."]}, "run_times": {"this_property": ["Our DFT code, r²SCAN+rVV10 single point with density of states (12 atoms, 4×4×4 k-mesh, 567-point k-mesh for the density of states): 97 s on 16 vCPUs (Intel Xeon)."]}}